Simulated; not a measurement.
{"formula": "Cs", "space_group": "Im-3m", "property": "the elastic constants, and the bulk, shear and Young's moduli", "method": {"name": "small strains, starting from the crystal as relaxed in r²SCAN+D4", "program": "our DFT code", "run_in": "r²SCAN+D4", "as_run": ["Our DFT code strained the relaxed crystal, in r²SCAN+D4."], "in_general": "The cell is strained slightly along each independent direction, its atoms are relaxed, and the elastic constants are read from the stresses, in the ground state's own method and magnetic order. The moduli are Hill's means for a dense polycrystal at 0 K. They say how a perfect crystal gives at first, and nothing of when it yields or breaks. Our DFT code, VASP or ABINIT gives the forces and stresses, and our own scripts fit the constants to them. Outside our DFT code they also relax the atoms, and they correct VASP's stress for its cutoff."}, "notes": ["Our DFT code strained the relaxed crystal, in r²SCAN+D4."], "caution": "Some of these results are doubtful; see the notes after them.", "structure": {"cell": {"a": 6.25}, "sites": [["Cs", "2a", 0, 0, 0]], "relaxed_in": "r²SCAN+D4", "starting_structure": "a measured one from the Crystallography Open Database"}, "values": {"bulk_modulus_in_GPa": 2, "shear_modulus_in_GPa": 1, "Young's_modulus_in_GPa": 2}, "notes_on_the_results": {"notes": ["Elastic constants in GPa (atoms relaxed under strains of about 2%): C₁₁ = 2.2, C₁₂ = 1.7, C₄₄ = 1.3.", "A polycrystal, by Hill's mean: bulk modulus 1.9 GPa, shear modulus 0.7 GPa, Young's modulus 1.8 GPa, Poisson's ratio 0.34. The crystal is so anisotropic that the mean is only a rough guide, since Reuss's and Voigt's bounds put the shear modulus between 0.5 and 0.9 GPa.", "A scan of these strained cells with the program dftd4 found no sharp step in D4."]}, "run_times": {"this_calculation": ["Our DFT code, r²SCAN+D4 relaxation in a fixed cell for the elastic constants, 2 runs (1 atom, 15×15×15 k-mesh, 1 step): 4 to 5 s each on 16 vCPUs (AMD EPYC).", "Our DFT code, r²SCAN+D4 relaxation in a fixed cell for the elastic constants (1 atom, 15×15×15 k-mesh, 1 step): 5 s on 4 vCPUs (AMD EPYC).", "dftd4, D4 dispersion coefficients under strain (1 atom): 1 s on 4 vCPUs (AMD EPYC).", "Together these used 2.8 vCPU-minutes."]}}